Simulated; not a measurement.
{"material": "amorphous GaNdO₃ on 4H-SiC", "family": "amorphous insulators on GaN and silicon carbide", "design": {"channel": "4H-SiC", "host": "Nd", "guest": "Ga", "share": 0.5, "nitrogen": 0}, "what": "one periodic stack of amorphous GaNdO₃ and 4H-SiC(0001), with two interfaces", "formula": "Ga20Nd20C120H24O72Si120", "method": "Quenched from the melt with the learned potential PET-MAD, and partly relaxed in r²SCAN (our DFT code) with the channel's inner planes held. The barriers use this stack's line-up, HSE06 edges for the channel, and dielectric-dependent PBE0 edges for the vibrating glass. The channel is two mirrored halves, whose backs are capped with hydrogen and face each other across a gap.", "check_against_measurements": {"summary": "Barriers for holes were compared with 18 photoemission values from three groups, mostly of simple oxides on GaN. A change of insulator within one group's values was 0.63 eV off, against 1.03 eV for predicting no change, but among the metal oxides alone it was hardly better than predicting no change. Barriers for electrons failed the same check (1.6 eV off, no better than no change), and oxynitrides, the interface's own dipole and the other properties are unchecked.", "properties": {"barrier for holes": {"bar": "missed, with an error in a change of 0.63 eV, where 0.5 was allowed and predicting no change gives 1.03", "least_change_taken_as_resolved": "0.65 eV"}}, "failed": {"barrier for electrons": "an error in a change of 1.63 eV, against a bar of 0.50 and 1.60 for predicting no change"}}, "known_limit": "Against 12 measured cases on GaN and SiC, ten of this method's conduction edges were within about 0.8 eV, as often high as low. MgO's was about 3 eV too low, and that of an oxide of Al and Ti 1.5 eV too high. So a change in the barrier for electrons between insulators was no better than predicting none. Where our DFT code holds a lanthanide's 4f shell in the core, it uses pslibrary's PAW files with an added f projector. That projector was set by agreement with VASP, so a repeat in VASP isn't wholly independent.", "caveats": ["The learned potential treated Nd as La. DFT has Nd with its 4f shell in the core, so the edges leave out any 4f levels.", "By our own rule, a cell is partly crystallised if its cations' strongest Bragg peak is over half a perfect crystal's. Glassy ones have 0.15 to 0.4 of it, and some lie between.", "The hybrid's gaps of these glasses can miss those of real films by about 2 eV either way. Silica's is 9.9 eV against a measured 8.9 (Afanas'ev and Stesmans, 2000), and MgO's barriers on GaN are 2.3 eV for holes and 0.1 for electrons, against a measured 1.2 and 2.8 (Supardan and colleagues, 2019)."], "quench_ps": 13.8, "partly_crystallised": false, "strongest_bragg_peak_of_the_cations": 0.183, "barriers_ev": {"electrons": -0.063, "holes": 2.089}, "r2scan_gap_at_one_k_point_ev": 2.457, "largest_force_left_ev_angstrom": 0.136, "structure_from_learned_potential": {"lattice_angstrom": [[9.228, 5.328, 0.0], [-9.228, 5.328, 0.0], [0.0, 0.0, 45.789]], "sites_fractional": [["Si", 0.9983, 0.4984, 0.5972], ["Si", 0.1655, 0.8337, 0.5984], ["Si", 0.0022, 0.9982, 0.5974], ["Si", 0.1662, 0.3334, 0.5994], ["Si", 0.3354, 0.6654, 0.5973], ["Si", 0.3305, 0.1678, 0.5986], ["Si", 0.4995, 0.5036, 0.5983], ["Si", 0.6676, 0.838, 0.5985], ["Si", 0.4961, 0.9983, 0.5989], ["Si", 0.6647, 0.3354, 0.6003], ["Si", 0.8326, 0.6654, 0.599], ["Si", 0.8361, 0.1683, 0.5973], ["C", 0.1671, 0.6669, 0.5848], ["C", 0.3319, 0.0002, 0.5851], ["C", 0.1652, 0.1672, 0.5846], ["C", 0.3326, 0.499, 0.5844], ["C", 0.5008, 0.8346, 0.5849], ["C", 0.5, 0.3353, 0.5855], ["C", 0.668, 0.6705, 0.5854], ["C", 0.8347, 0.0007, 0.5845], ["C", 0.6654, 0.1673, 0.5863], ["C", 0.8312, 0.4985, 0.585], ["C", 0.9994, 0.8308, 0.5847], ["C", 0.0005, 0.334, 0.5844], ["Si", 0.1666, 0.6668, 0.5433], ["Si", 0.333, 0.9999, 0.5436], ["Si", 0.1665, 0.1671, 0.5435], ["Si", 0.333, 0.4994, 0.5434], ["Si", 0.5003, 0.8336, 0.5434], ["Si", 0.5002, 0.3337, 0.5439], ["Si", 0.667, 0.6675, 0.5437], ["Si", 0.8335, 1.0, 0.5432], ["Si", 0.6662, 0.1671, 0.544], ["Si", 0.8324, 0.4994, 0.5436], ["Si", 0.9999, 0.8326, 0.5434], ["Si", 0.0003, 0.3334, 0.5432], ["C", 0.1667, 0.5, 0.5299], ["C", 0.3333, 0.8333, 0.5299], ["C", 0.1667, 1.0, 0.5299], ["C", 0.3333, 0.3333, 0.5299], ["C", 0.5, 0.6667, 0.5299], ["C", 0.5, 0.1667, 0.5299], ["C", 0.6667, 0.5, 0.5299], ["C", 0.8333, 0.8333, 0.5299], ["C", 0.6667, 1.0, 0.5299], ["C", 0.8333, 0.3333, 0.5299], ["C", 0.0, 0.6667, 0.5299], ["C", 0.0, 0.1667, 0.5299], ["Si", 0.1667, 0.5, 0.4885], ["Si", 0.3333, 0.8333, 0.4885], ["Si", 0.1667, 1.0, 0.4885], ["Si", 0.3333, 0.3333, 0.4885], ["Si", 0.5, 0.6667, 0.4885], ["Si", 0.5, 0.1667, 0.4885], ["Si", 0.6667, 0.5, 0.4885], ["Si", 0.8333, 0.8333, 0.4885], ["Si", 0.6667, 1.0, 0.4885], ["Si", 0.8333, 0.3333, 0.4885], ["Si", 0.0, 0.6667, 0.4885], ["Si", 0.0, 0.1667, 0.4885], ["C", 0.1667, 0.6667, 0.4747], ["C", 0.3333, 0.0, 0.4747], ["C", 0.1667, 0.1667, 0.4747], ["C", 0.3333, 0.5, 0.4747], ["C", 0.5, 0.8333, 0.4747], ["C", 0.5, 0.3333, 0.4747], ["C", 0.6667, 0.6667, 0.4747], ["C", 0.8333, 0.0, 0.4747], ["C", 0.6667, 0.1667, 0.4747], ["C", 0.8333, 0.5, 0.4747], ["C", 0.0, 0.8333, 0.4747], ["C", 0.0, 0.3333, 0.4747], ["Si", 0.1667, 0.6667, 0.4335], ["Si", 0.3333, 0.0, 0.4335], ["Si", 0.1667, 0.1667, 0.4335], ["Si", 0.3333, 0.5, 0.4335], ["Si", 0.5, 0.8333, 0.4335], ["Si", 0.5, 0.3333, 0.4335], ["Si", 0.6667, 0.6667, 0.4335], ["Si", 0.8333, 0.0, 0.4335], ["Si", 0.6667, 0.1667, 0.4335], ["Si", 0.8333, 0.5, 0.4335], ["Si", 0.0, 0.8333, 0.4335], ["Si", 0.0, 0.3333, 0.4335], ["C", 1.0, 0.5, 0.4199], ["C", 0.1667, 0.8333, 0.4199], ["C", 0.0, 0.0, 0.4199], ["C", 0.1667, 0.3333, 0.4199], ["C", 0.3333, 0.6667, 0.4199], ["C", 0.3333, 0.1667, 0.4199], ["C", 0.5, 0.5, 0.4199], ["C", 0.6667, 0.8333, 0.4199], ["C", 0.5, 1.0, 0.4199], ["C", 0.6667, 0.3333, 0.4199], ["C", 0.8333, 0.6667, 0.4199], ["C", 0.8333, 0.1667, 0.4199], ["Si", 1.0, 0.5, 0.3785], ["Si", 0.1667, 0.8333, 0.3785], ["Si", 0.0, 0.0, 0.3785], ["Si", 0.1667, 0.3333, 0.3785], ["Si", 0.3333, 0.6667, 0.3785], ["Si", 0.3333, 0.1667, 0.3785], ["Si", 0.5, 0.5, 0.3785], ["Si", 0.6667, 0.8333, 0.3785], ["Si", 0.5, 1.0, 0.3785], ["Si", 0.6667, 0.3333, 0.3785], ["Si", 0.8333, 0.6667, 0.3785], ["Si", 0.8333, 0.1667, 0.3785], ["C", 0.1667, 0.6667, 0.3648], ["C", 0.3333, 0.0, 0.3648], ["C", 0.1667, 0.1667, 0.3648], ["C", 0.3333, 0.5, 0.3648], ["C", 0.5, 0.8333, 0.3648], ["C", 0.5, 0.3333, 0.3648], ["C", 0.6667, 0.6667, 0.3648], ["C", 0.8333, 0.0, 0.3648], ["C", 0.6667, 0.1667, 0.3648], ["C", 0.8333, 0.5, 0.3648], ["C", 0.0, 0.8333, 0.3648], ["C", 0.0, 0.3333, 0.3648], ["H", 0.1667, 0.6667, 0.3414], ["H", 0.3333, 0.0, 0.3414], ["H", 0.1667, 0.1667, 0.3414], ["H", 0.3333, 0.5, 0.3414], ["H", 0.5, 0.8333, 0.3414], ["H", 0.5, 0.3333, 0.3414], ["H", 0.6667, 0.6667, 0.3414], ["H", 0.8333, 0.0, 0.3414], ["H", 0.6667, 0.1667, 0.3414], ["H", 0.8333, 0.5, 0.3414], ["H", 0.0, 0.8333, 0.3414], ["H", 0.0, 0.3333, 0.3414], ["Si", 0.9993, 0.5035, 0.0009], ["Si", 0.1679, 0.8344, 0.9992], ["Si", 0.9988, 0.9984, 0.9993], ["Si", 0.1675, 0.3428, 0.0014], ["Si", 0.3355, 0.6685, 0.0005], ["Si", 0.3312, 0.1692, 0.9999], ["Si", 0.4976, 0.4964, 0.0009], ["Si", 0.6657, 0.8339, 0.9999], ["Si", 0.5014, 0.0013, 0.9984], ["Si", 0.6665, 0.334, 0.9985], ["Si", 0.8324, 0.6677, 0.9996], ["Si", 0.8348, 0.1678, 0.9991], ["C", 0.1682, 0.6686, 0.0137], ["C", 0.3339, 0.0018, 0.0127], ["C", 0.1634, 0.1692, 0.0129], ["C", 0.3356, 0.5032, 0.0148], ["C", 0.5008, 0.8356, 0.0134], ["C", 0.4998, 0.3318, 0.0139], ["C", 0.6663, 0.6669, 0.0135], ["C", 0.8334, 0.9999, 0.013], ["C", 0.6675, 0.1677, 0.0126], ["C", 0.8318, 0.5017, 0.0132], ["C", 0.9999, 0.8332, 0.0131], ["C", 0.998, 0.3358, 0.0141], ["Si", 0.1671, 0.6672, 0.055], ["Si", 0.3338, 0.0003, 0.0544], ["Si", 0.1659, 0.1669, 0.0547], ["Si", 0.3338, 0.5007, 0.0555], ["Si", 0.5002, 0.834, 0.0548], ["Si", 0.5001, 0.3327, 0.0549], ["Si", 0.6668, 0.6668, 0.055], ["Si", 0.8334, 1.0, 0.0547], ["Si", 0.6666, 0.1668, 0.0543], ["Si", 0.8327, 0.5002, 0.0548], ["Si", 0.9999, 0.8332, 0.0547], ["Si", 0.9992, 0.3335, 0.0552], ["C", 0.1667, 0.5, 0.0686], ["C", 0.3333, 0.8333, 0.0686], ["C", 0.1667, 1.0, 0.0686], ["C", 0.3333, 0.3333, 0.0686], ["C", 0.5, 0.6667, 0.0686], ["C", 0.5, 0.1667, 0.0686], ["C", 0.6667, 0.5, 0.0686], ["C", 0.8333, 0.8333, 0.0686], ["C", 0.6667, 1.0, 0.0686], ["C", 0.8333, 0.3333, 0.0686], ["C", 0.0, 0.6667, 0.0686], ["C", 0.0, 0.1667, 0.0686], ["Si", 0.1667, 0.5, 0.11], ["Si", 0.3333, 0.8333, 0.11], ["Si", 0.1667, 1.0, 0.11], ["Si", 0.3333, 0.3333, 0.11], ["Si", 0.5, 0.6667, 0.11], ["Si", 0.5, 0.1667, 0.11], ["Si", 0.6667, 0.5, 0.11], ["Si", 0.8333, 0.8333, 0.11], ["Si", 0.6667, 1.0, 0.11], ["Si", 0.8333, 0.3333, 0.11], ["Si", 0.0, 0.6667, 0.11], ["Si", 0.0, 0.1667, 0.11], ["C", 0.1667, 0.6667, 0.1237], ["C", 0.3333, 0.0, 0.1237], ["C", 0.1667, 0.1667, 0.1237], ["C", 0.3333, 0.5, 0.1237], ["C", 0.5, 0.8333, 0.1237], ["C", 0.5, 0.3333, 0.1237], ["C", 0.6667, 0.6667, 0.1237], ["C", 0.8333, 0.0, 0.1237], ["C", 0.6667, 0.1667, 0.1237], ["C", 0.8333, 0.5, 0.1237], ["C", 0.0, 0.8333, 0.1237], ["C", 0.0, 0.3333, 0.1237], ["Si", 0.1667, 0.6667, 0.165], ["Si", 0.3333, 0.0, 0.165], ["Si", 0.1667, 0.1667, 0.165], ["Si", 0.3333, 0.5, 0.165], ["Si", 0.5, 0.8333, 0.165], ["Si", 0.5, 0.3333, 0.165], ["Si", 0.6667, 0.6667, 0.165], ["Si", 0.8333, 0.0, 0.165], ["Si", 0.6667, 0.1667, 0.165], ["Si", 0.8333, 0.5, 0.165], ["Si", 0.0, 0.8333, 0.165], ["Si", 0.0, 0.3333, 0.165], ["C", 1.0, 0.5, 0.1786], ["C", 0.1667, 0.8333, 0.1786], ["C", 0.0, 0.0, 0.1786], ["C", 0.1667, 0.3333, 0.1786], ["C", 0.3333, 0.6667, 0.1786], ["C", 0.3333, 0.1667, 0.1786], ["C", 0.5, 0.5, 0.1786], ["C", 0.6667, 0.8333, 0.1786], ["C", 0.5, 1.0, 0.1786], ["C", 0.6667, 0.3333, 0.1786], ["C", 0.8333, 0.6667, 0.1786], ["C", 0.8333, 0.1667, 0.1786], ["Si", 1.0, 0.5, 0.22], ["Si", 0.1667, 0.8333, 0.22], ["Si", 0.0, 0.0, 0.22], ["Si", 0.1667, 0.3333, 0.22], ["Si", 0.3333, 0.6667, 0.22], ["Si", 0.3333, 0.1667, 0.22], ["Si", 0.5, 0.5, 0.22], ["Si", 0.6667, 0.8333, 0.22], ["Si", 0.5, 1.0, 0.22], ["Si", 0.6667, 0.3333, 0.22], ["Si", 0.8333, 0.6667, 0.22], ["Si", 0.8333, 0.1667, 0.22], ["C", 0.1667, 0.6667, 0.2337], ["C", 0.3333, 0.0, 0.2337], ["C", 0.1667, 0.1667, 0.2337], ["C", 0.3333, 0.5, 0.2337], ["C", 0.5, 0.8333, 0.2337], ["C", 0.5, 0.3333, 0.2337], ["C", 0.6667, 0.6667, 0.2337], ["C", 0.8333, 0.0, 0.2337], ["C", 0.6667, 0.1667, 0.2337], ["C", 0.8333, 0.5, 0.2337], ["C", 0.0, 0.8333, 0.2337], ["C", 0.0, 0.3333, 0.2337], ["H", 0.1667, 0.6667, 0.2571], ["H", 0.3333, 0.0, 0.2571], ["H", 0.1667, 0.1667, 0.2571], ["H", 0.3333, 0.5, 0.2571], ["H", 0.5, 0.8333, 0.2571], ["H", 0.5, 0.3333, 0.2571], ["H", 0.6667, 0.6667, 0.2571], ["H", 0.8333, 0.0, 0.2571], ["H", 0.6667, 0.1667, 0.2571], ["H", 0.8333, 0.5, 0.2571], ["H", 0.0, 0.8333, 0.2571], ["H", 0.0, 0.3333, 0.2571], ["O", 0.2215, 0.6569, 0.9109], ["O", 0.6071, 0.3852, 0.8951], ["Ga", 0.5376, 0.7413, 0.8505], ["Nd", 0.4417, 0.3312, 0.7349], ["Ga", 0.335, 0.6209, 0.7587], ["O", 0.9938, 0.7358, 0.9095], ["O", 0.3982, 0.5365, 0.7321], ["Nd", 0.1992, 0.1045, 0.8562], ["Nd", 0.0847, 0.8181, 0.7731], ["O", 0.2357, 0.5215, 0.7908], ["O", 0.8259, 0.6559, 0.6347], ["O", 0.3235, 0.1768, 0.9645], ["Ga", 0.8592, 0.1949, 0.9255], ["Ga", 0.6479, 0.6526, 0.949], ["O", 0.3385, 0.6756, 0.8525], ["Nd", 0.9466, 0.4048, 0.7979], ["O", 0.07, 0.6435, 0.8157], ["Nd", 0.9174, 0.6844, 0.8505], ["O", 0.5153, 0.4039, 0.6829], ["Ga", 0.0434, 0.8679, 0.9406], ["O", 0.4993, 0.4927, 0.9653], ["O", 0.4884, 0.815, 0.757], ["O", 0.1821, 0.0096, 0.9119], ["O", 0.6661, 0.0861, 0.6827], ["O", 0.165, 0.2939, 0.8367], ["Nd", 0.8443, 0.483, 0.9233], ["O", 0.335, 0.6671, 0.6334], ["O", 0.8859, 0.9857, 0.688], ["O", 0.1723, 0.8413, 0.8593], ["O", 0.0274, 0.3547, 0.7062], ["O", 0.0122, 0.8778, 0.7304], ["Ga", 0.832, 0.0282, 0.8693], ["O", 0.9304, 0.4992, 0.7538], ["O", 0.0377, 0.2333, 0.7781], ["O", 0.7417, 0.6797, 0.6864], ["O", 0.5856, 0.6478, 0.912], ["Ga", 0.5071, 0.4818, 0.8885], ["O", 0.3819, 0.3407, 0.7873], ["O", 0.6361, 0.8969, 0.8749], ["Ga", 0.3706, 0.15, 0.7977], ["O", 0.3237, 0.1638, 0.6336], ["O", 0.1879, 0.6471, 0.6854], ["O", 0.1625, 0.8319, 0.9635], ["O", 0.995, 0.9836, 0.6332], ["O", 0.4344, 0.1871, 0.8357], ["O", 0.2132, 0.6795, 0.7398], ["Ga", 0.8618, 0.017, 0.6508], ["O", 0.1675, 0.3383, 0.6347], ["Nd", 0.31, 0.4405, 0.6739], ["Nd", 0.493, 0.8252, 0.9241], ["O", 0.6646, 0.3038, 0.7166], ["O", 0.6584, 0.8208, 0.9637], ["Nd", 0.8697, 0.004, 0.8014], ["O", 0.3332, 0.6664, 0.9644], ["O", 0.2473, 0.2245, 0.7026], ["O", 0.6836, 0.0906, 0.7902], ["O", 0.6749, 0.5526, 0.7492], ["O", 0.8458, 0.1626, 0.964], ["O", 0.8515, 0.1815, 0.8456], ["O", 0.1743, 0.3729, 0.9661], ["Ga", 0.2516, 0.7639, 0.833], ["O", 0.403, 0.9548, 0.9017], ["O", 0.6044, 0.8, 0.8124], ["Nd", 0.4455, 0.1574, 0.6711], ["O", 0.665, 0.3434, 0.6368], ["O", 0.7171, 0.2132, 0.9084], ["Nd", 0.9846, 0.818, 0.6797], ["Ga", 0.5644, 0.9161, 0.6613], ["Nd", 0.6104, 0.0832, 0.7388], ["Ga", 0.2041, 0.8289, 0.8997], ["Nd", 0.6755, 0.2558, 0.8567], ["O", 0.8692, 0.7571, 0.8002], ["O", 0.0018, 0.5124, 0.9649], ["Ga", 0.6564, 0.5381, 0.6575], ["O", 0.7575, 0.4433, 0.8189], ["O", 0.0018, 0.9895, 0.9629], ["Ga", 0.0557, 0.5313, 0.719], ["O", 0.8478, 0.1664, 0.6335], ["O", 0.6709, 0.3379, 0.9629], ["Nd", 0.6332, 0.5531, 0.802], ["O", 0.3559, 0.8892, 0.8042], ["O", 0.8256, 0.6714, 0.9622], ["O", 0.9245, 0.0908, 0.9048], ["O", 0.4849, 0.9899, 0.635], ["Nd", 0.0234, 0.1307, 0.7275], ["O", 0.0045, 0.5014, 0.6335], ["O", 0.5035, 0.5195, 0.6339], ["Nd", 0.4796, 0.1616, 0.9306], ["Ga", 0.2135, 0.3389, 0.7983], ["Nd", 0.1309, 0.4466, 0.8714], ["Ga", 0.5296, 0.9058, 0.7944], ["Nd", 0.8406, 0.3233, 0.6713], ["O", 0.6764, 0.8658, 0.6356], ["Ga", 0.7835, 0.492, 0.7295], ["O", 0.9337, 0.9513, 0.8503], ["O", 0.4905, 0.7793, 0.6906], ["O", 0.5686, 0.5835, 0.8525], ["Nd", 0.6682, 0.7618, 0.7249], ["O", 0.1679, 0.0341, 0.8009], ["O", 0.3076, 0.3555, 0.8923], ["Ga", 0.3372, 0.7897, 0.7083], ["O", 0.1572, 0.8203, 0.6349], ["O", 0.4485, 0.1419, 0.7631], ["O", 0.9168, 0.4807, 0.8715], ["O", 0.0356, 0.3735, 0.9186], ["Ga", 0.1625, 0.5318, 0.9448], ["O", 0.7974, 0.9798, 0.7491], ["O", 0.3796, 0.9742, 0.7076], ["Ga", 0.1711, 0.6628, 0.6467], ["O", 0.5045, 0.9974, 0.9626], ["O", 0.9154, 0.5614, 0.6985], ["Nd", 0.1593, 0.2081, 0.9322]]}, "structure_after_r2scan": {"lattice_angstrom": [[9.228, 5.328, 0.0], [-9.228, 5.328, 0.0], [0.0, 0.0, 45.789]], "sites_fractional": [["Si", 0.9972, 0.4967, 0.5977], ["Si", 0.1639, 0.8302, 0.5998], ["Si", 0.0018, 0.9976, 0.5983], ["Si", 0.1654, 0.3327, 0.6], ["Si", 0.3346, 0.665, 0.5976], ["Si", 0.3296, 0.1659, 0.5996], ["Si", 0.4981, 0.5026, 0.5989], ["Si", 0.6664, 0.837, 0.5986], ["Si", 0.4955, 0.9975, 0.5991], ["Si", 0.6643, 0.3346, 0.6007], ["Si", 0.8299, 0.6646, 0.5997], ["Si", 0.8359, 0.1672, 0.598], ["C", 0.1657, 0.6654, 0.5851], ["C", 0.3302, 0.998, 0.5857], ["C", 0.1648, 0.1661, 0.5852], ["C", 0.3318, 0.4983, 0.5847], ["C", 0.5, 0.8341, 0.585], ["C", 0.499, 0.3341, 0.586], ["C", 0.6663, 0.6693, 0.5856], ["C", 0.8345, 0.9999, 0.5849], ["C", 0.6654, 0.1667, 0.5867], ["C", 0.8306, 0.4986, 0.5856], ["C", 0.9986, 0.8299, 0.5856], ["C", 0.9995, 0.3327, 0.5846], ["Si", 0.1664, 0.6666, 0.5436], ["Si", 0.3323, 0.9993, 0.544], ["Si", 0.1664, 0.1668, 0.5439], ["Si", 0.3329, 0.4991, 0.5436], ["Si", 0.5002, 0.8334, 0.5435], ["Si", 0.4999, 0.3334, 0.5442], ["Si", 0.6667, 0.6674, 0.5439], ["Si", 0.8337, 0.9999, 0.5435], ["Si", 0.6663, 0.1671, 0.5442], ["Si", 0.8323, 0.4994, 0.5439], ["Si", 0.9999, 0.8324, 0.5439], ["Si", 0.0002, 0.3331, 0.5435], ["C", 0.1667, 0.5, 0.5299], ["C", 0.3333, 0.8333, 0.5299], ["C", 0.1667, 1.0, 0.5299], ["C", 0.3333, 0.3333, 0.5299], ["C", 0.5, 0.6667, 0.5299], ["C", 0.5, 0.1667, 0.5299], ["C", 0.6667, 0.5, 0.5299], ["C", 0.8333, 0.8333, 0.5299], ["C", 0.6667, 1.0, 0.5299], ["C", 0.8333, 0.3333, 0.5299], ["C", 0.0, 0.6667, 0.5299], ["C", 0.0, 0.1667, 0.5299], ["Si", 0.1667, 0.5, 0.4885], ["Si", 0.3333, 0.8333, 0.4885], ["Si", 0.1667, 1.0, 0.4885], ["Si", 0.3333, 0.3333, 0.4885], ["Si", 0.5, 0.6667, 0.4885], ["Si", 0.5, 0.1667, 0.4885], ["Si", 0.6667, 0.5, 0.4885], ["Si", 0.8333, 0.8333, 0.4885], ["Si", 0.6667, 1.0, 0.4885], ["Si", 0.8333, 0.3333, 0.4885], ["Si", 0.0, 0.6667, 0.4885], ["Si", 0.0, 0.1667, 0.4885], ["C", 0.1667, 0.6667, 0.4747], ["C", 0.3333, 0.0, 0.4747], ["C", 0.1667, 0.1667, 0.4747], ["C", 0.3333, 0.5, 0.4747], ["C", 0.5, 0.8333, 0.4747], ["C", 0.5, 0.3333, 0.4747], ["C", 0.6667, 0.6667, 0.4747], ["C", 0.8333, 0.0, 0.4747], ["C", 0.6667, 0.1667, 0.4747], ["C", 0.8333, 0.5, 0.4747], ["C", 0.0, 0.8333, 0.4747], ["C", 0.0, 0.3333, 0.4747], ["Si", 0.1667, 0.6667, 0.4335], ["Si", 0.3333, 0.0, 0.4335], ["Si", 0.1667, 0.1667, 0.4335], ["Si", 0.3333, 0.5, 0.4335], ["Si", 0.5, 0.8333, 0.4335], ["Si", 0.5, 0.3333, 0.4335], ["Si", 0.6667, 0.6667, 0.4335], ["Si", 0.8333, 0.0, 0.4335], ["Si", 0.6667, 0.1667, 0.4335], ["Si", 0.8333, 0.5, 0.4335], ["Si", 0.0, 0.8333, 0.4335], ["Si", 0.0, 0.3333, 0.4335], ["C", 1.0, 0.5, 0.4199], ["C", 0.1667, 0.8333, 0.4199], ["C", 0.0, 0.0, 0.4199], ["C", 0.1667, 0.3333, 0.4199], ["C", 0.3333, 0.6667, 0.4199], ["C", 0.3333, 0.1667, 0.4199], ["C", 0.5, 0.5, 0.4199], ["C", 0.6667, 0.8333, 0.4199], ["C", 0.5, 1.0, 0.4199], ["C", 0.6667, 0.3333, 0.4199], ["C", 0.8333, 0.6667, 0.4199], ["C", 0.8333, 0.1667, 0.4199], ["Si", 1.0, 0.5, 0.3785], ["Si", 0.1667, 0.8333, 0.3785], ["Si", 0.0, 0.0, 0.3785], ["Si", 0.1667, 0.3333, 0.3785], ["Si", 0.3333, 0.6667, 0.3785], ["Si", 0.3333, 0.1667, 0.3785], ["Si", 0.5, 0.5, 0.3785], ["Si", 0.6667, 0.8333, 0.3785], ["Si", 0.5, 1.0, 0.3785], ["Si", 0.6667, 0.3333, 0.3785], ["Si", 0.8333, 0.6667, 0.3785], ["Si", 0.8333, 0.1667, 0.3785], ["C", 0.1667, 0.6667, 0.3648], ["C", 0.3333, 0.0, 0.3648], ["C", 0.1667, 0.1667, 0.3648], ["C", 0.3333, 0.5, 0.3648], ["C", 0.5, 0.8333, 0.3648], ["C", 0.5, 0.3333, 0.3648], ["C", 0.6667, 0.6667, 0.3648], ["C", 0.8333, 0.0, 0.3648], ["C", 0.6667, 0.1667, 0.3648], ["C", 0.8333, 0.5, 0.3648], ["C", 0.0, 0.8333, 0.3648], ["C", 0.0, 0.3333, 0.3648], ["H", 0.1667, 0.6667, 0.3414], ["H", 0.3333, 0.0, 0.3414], ["H", 0.1667, 0.1667, 0.3414], ["H", 0.3333, 0.5, 0.3414], ["H", 0.5, 0.8333, 0.3414], ["H", 0.5, 0.3333, 0.3414], ["H", 0.6667, 0.6667, 0.3414], ["H", 0.8333, 0.0, 0.3414], ["H", 0.6667, 0.1667, 0.3414], ["H", 0.8333, 0.5, 0.3414], ["H", 0.0, 0.8333, 0.3414], ["H", 0.0, 0.3333, 0.3414], ["Si", 0.0003, 0.5018, 0.0002], ["Si", 0.1685, 0.8334, 0.9988], ["Si", 0.0006, 0.9976, 0.9985], ["Si", 0.1686, 0.3401, 0.0011], ["Si", 0.3357, 0.6669, 0.0005], ["Si", 0.3335, 0.1684, 0.9991], ["Si", 0.4978, 0.4953, 0.001], ["Si", 0.6661, 0.8321, 0.9995], ["Si", 0.5026, 1.0, 0.9982], ["Si", 0.668, 0.3333, 0.9981], ["Si", 0.8327, 0.6658, 0.999], ["Si", 0.8361, 0.1669, 0.9987], ["C", 0.1683, 0.6675, 0.0134], ["C", 0.3349, 0.0008, 0.0124], ["C", 0.1654, 0.1677, 0.0125], ["C", 0.3355, 0.5017, 0.0148], ["C", 0.5015, 0.8343, 0.0132], ["C", 0.501, 0.3309, 0.0136], ["C", 0.6672, 0.666, 0.0134], ["C", 0.8344, 0.9988, 0.0123], ["C", 0.6687, 0.1669, 0.0123], ["C", 0.8332, 0.5007, 0.0127], ["C", 0.0002, 0.832, 0.0126], ["C", 0.9992, 0.3346, 0.0137], ["Si", 0.167, 0.6669, 0.0547], ["Si", 0.3339, 0.0002, 0.0542], ["Si", 0.1661, 0.1666, 0.0544], ["Si", 0.3337, 0.5004, 0.0554], ["Si", 0.5003, 0.8337, 0.0546], ["Si", 0.5002, 0.3323, 0.0547], ["Si", 0.667, 0.6667, 0.0548], ["Si", 0.8335, 0.9997, 0.0543], ["Si", 0.6668, 0.1667, 0.0541], ["Si", 0.833, 0.5, 0.0545], ["Si", 0.9997, 0.8329, 0.0544], ["Si", 0.9994, 0.3334, 0.0549], ["C", 0.1667, 0.5, 0.0686], ["C", 0.3333, 0.8333, 0.0686], ["C", 0.1667, 1.0, 0.0686], ["C", 0.3333, 0.3333, 0.0686], ["C", 0.5, 0.6667, 0.0686], ["C", 0.5, 0.1667, 0.0686], ["C", 0.6667, 0.5, 0.0686], ["C", 0.8333, 0.8333, 0.0686], ["C", 0.6667, 1.0, 0.0686], ["C", 0.8333, 0.3333, 0.0686], ["C", 0.0, 0.6667, 0.0686], ["C", 0.0, 0.1667, 0.0686], ["Si", 0.1667, 0.5, 0.11], ["Si", 0.3333, 0.8333, 0.11], ["Si", 0.1667, 1.0, 0.11], ["Si", 0.3333, 0.3333, 0.11], ["Si", 0.5, 0.6667, 0.11], ["Si", 0.5, 0.1667, 0.11], ["Si", 0.6667, 0.5, 0.11], ["Si", 0.8333, 0.8333, 0.11], ["Si", 0.6667, 1.0, 0.11], ["Si", 0.8333, 0.3333, 0.11], ["Si", 0.0, 0.6667, 0.11], ["Si", 0.0, 0.1667, 0.11], ["C", 0.1667, 0.6667, 0.1237], ["C", 0.3333, 0.0, 0.1237], ["C", 0.1667, 0.1667, 0.1237], ["C", 0.3333, 0.5, 0.1237], ["C", 0.5, 0.8333, 0.1237], ["C", 0.5, 0.3333, 0.1237], ["C", 0.6667, 0.6667, 0.1237], ["C", 0.8333, 0.0, 0.1237], ["C", 0.6667, 0.1667, 0.1237], ["C", 0.8333, 0.5, 0.1237], ["C", 0.0, 0.8333, 0.1237], ["C", 0.0, 0.3333, 0.1237], ["Si", 0.1667, 0.6667, 0.165], ["Si", 0.3333, 0.0, 0.165], ["Si", 0.1667, 0.1667, 0.165], ["Si", 0.3333, 0.5, 0.165], ["Si", 0.5, 0.8333, 0.165], ["Si", 0.5, 0.3333, 0.165], ["Si", 0.6667, 0.6667, 0.165], ["Si", 0.8333, 0.0, 0.165], ["Si", 0.6667, 0.1667, 0.165], ["Si", 0.8333, 0.5, 0.165], ["Si", 0.0, 0.8333, 0.165], ["Si", 0.0, 0.3333, 0.165], ["C", 1.0, 0.5, 0.1786], ["C", 0.1667, 0.8333, 0.1786], ["C", 0.0, 0.0, 0.1786], ["C", 0.1667, 0.3333, 0.1786], ["C", 0.3333, 0.6667, 0.1786], ["C", 0.3333, 0.1667, 0.1786], ["C", 0.5, 0.5, 0.1786], ["C", 0.6667, 0.8333, 0.1786], ["C", 0.5, 1.0, 0.1786], ["C", 0.6667, 0.3333, 0.1786], ["C", 0.8333, 0.6667, 0.1786], ["C", 0.8333, 0.1667, 0.1786], ["Si", 1.0, 0.5, 0.22], ["Si", 0.1667, 0.8333, 0.22], ["Si", 0.0, 0.0, 0.22], ["Si", 0.1667, 0.3333, 0.22], ["Si", 0.3333, 0.6667, 0.22], ["Si", 0.3333, 0.1667, 0.22], ["Si", 0.5, 0.5, 0.22], ["Si", 0.6667, 0.8333, 0.22], ["Si", 0.5, 1.0, 0.22], ["Si", 0.6667, 0.3333, 0.22], ["Si", 0.8333, 0.6667, 0.22], ["Si", 0.8333, 0.1667, 0.22], ["C", 0.1667, 0.6667, 0.2337], ["C", 0.3333, 0.0, 0.2337], ["C", 0.1667, 0.1667, 0.2337], ["C", 0.3333, 0.5, 0.2337], ["C", 0.5, 0.8333, 0.2337], ["C", 0.5, 0.3333, 0.2337], ["C", 0.6667, 0.6667, 0.2337], ["C", 0.8333, 0.0, 0.2337], ["C", 0.6667, 0.1667, 0.2337], ["C", 0.8333, 0.5, 0.2337], ["C", 0.0, 0.8333, 0.2337], ["C", 0.0, 0.3333, 0.2337], ["H", 0.1667, 0.6667, 0.2571], ["H", 0.3333, 0.0, 0.2571], ["H", 0.1667, 0.1667, 0.2571], ["H", 0.3333, 0.5, 0.2571], ["H", 0.5, 0.8333, 0.2571], ["H", 0.5, 0.3333, 0.2571], ["H", 0.6667, 0.6667, 0.2571], ["H", 0.8333, 0.0, 0.2571], ["H", 0.6667, 0.1667, 0.2571], ["H", 0.8333, 0.5, 0.2571], ["H", 0.0, 0.8333, 0.2571], ["H", 0.0, 0.3333, 0.2571], ["O", 0.2342, 0.6518, 0.91], ["O", 0.6161, 0.3835, 0.8954], ["Ga", 0.5422, 0.7371, 0.85], ["Nd", 0.4437, 0.3424, 0.7349], ["Ga", 0.34, 0.6247, 0.7583], ["O", 0.0046, 0.7305, 0.9092], ["O", 0.4065, 0.5446, 0.7314], ["Nd", 0.207, 0.1071, 0.857], ["Nd", 0.0691, 0.8123, 0.7716], ["O", 0.2308, 0.5159, 0.7886], ["O", 0.8175, 0.6557, 0.6357], ["O", 0.3298, 0.1746, 0.9633], ["Ga", 0.8677, 0.1937, 0.925], ["Ga", 0.6457, 0.6467, 0.9486], ["O", 0.3415, 0.6699, 0.8499], ["Nd", 0.9534, 0.4149, 0.7929], ["O", 0.0824, 0.6515, 0.8124], ["Nd", 0.9362, 0.6873, 0.8484], ["O", 0.5005, 0.3905, 0.6823], ["Ga", 0.0516, 0.8704, 0.9391], ["O", 0.4979, 0.491, 0.9656], ["O", 0.4986, 0.8183, 0.7551], ["O", 0.1874, 0.0125, 0.9102], ["O", 0.6655, 0.0888, 0.6827], ["O", 0.1582, 0.2882, 0.836], ["Nd", 0.8472, 0.4797, 0.9237], ["O", 0.3355, 0.668, 0.6335], ["O", 0.8667, 0.9627, 0.6888], ["O", 0.1836, 0.8396, 0.8581], ["O", 0.0028, 0.3343, 0.7092], ["O", 0.0338, 0.8759, 0.7256], ["Ga", 0.8317, 0.0106, 0.8703], ["O", 0.9262, 0.513, 0.7512], ["O", 0.0387, 0.2293, 0.777], ["O", 0.7439, 0.6384, 0.692], ["O", 0.5711, 0.6329, 0.9123], ["Ga", 0.5106, 0.4741, 0.8874], ["O", 0.3855, 0.3431, 0.7872], ["O", 0.6381, 0.8765, 0.8779], ["Ga", 0.3722, 0.1465, 0.7974], ["O", 0.3238, 0.1601, 0.6346], ["O", 0.2041, 0.6147, 0.6856], ["O", 0.1637, 0.8303, 0.9631], ["O", 0.9931, 0.9822, 0.6344], ["O", 0.4401, 0.187, 0.8352], ["O", 0.2154, 0.6793, 0.7392], ["Ga", 0.8576, 0.013, 0.6517], ["O", 0.1645, 0.3373, 0.6352], ["Nd", 0.3095, 0.4356, 0.6738], ["Nd", 0.4914, 0.8175, 0.9254], ["O", 0.669, 0.3157, 0.7129], ["O", 0.657, 0.8162, 0.9631], ["Nd", 0.8814, 0.0067, 0.8034], ["O", 0.3338, 0.6634, 0.9643], ["O", 0.2396, 0.235, 0.7064], ["O", 0.6997, 0.0954, 0.782], ["O", 0.674, 0.5544, 0.7495], ["O", 0.8482, 0.1635, 0.9635], ["O", 0.8221, 0.1422, 0.8441], ["O", 0.1762, 0.3657, 0.9657], ["Ga", 0.2646, 0.7686, 0.8302], ["O", 0.4086, 0.9522, 0.9025], ["O", 0.6188, 0.8105, 0.8129], ["Nd", 0.4575, 0.1565, 0.6703], ["O", 0.6652, 0.3427, 0.6377], ["O", 0.7288, 0.2197, 0.9082], ["Nd", 0.981, 0.8126, 0.678], ["Ga", 0.5643, 0.9166, 0.6615], ["Nd", 0.5973, 0.0936, 0.7367], ["Ga", 0.2124, 0.8234, 0.8986], ["Nd", 0.6918, 0.2618, 0.857], ["O", 0.8727, 0.7477, 0.8021], ["O", 0.0039, 0.5089, 0.9639], ["Ga", 0.6506, 0.5225, 0.6579], ["O", 0.7694, 0.4394, 0.8183], ["O", 0.0087, 0.9912, 0.9618], ["Ga", 0.0555, 0.5249, 0.7192], ["O", 0.8479, 0.1654, 0.6344], ["O", 0.6735, 0.337, 0.9623], ["Nd", 0.6421, 0.5439, 0.802], ["O", 0.3797, 0.9026, 0.8036], ["O", 0.8236, 0.6653, 0.9613], ["O", 0.9325, 0.0885, 0.9046], ["O", 0.4854, 0.9909, 0.6353], ["Nd", 0.0153, 0.1194, 0.7279], ["O", 0.0009, 0.4962, 0.6341], ["O", 0.502, 0.5181, 0.6347], ["Nd", 0.489, 0.1589, 0.9308], ["Ga", 0.2135, 0.3356, 0.7978], ["Nd", 0.1424, 0.4527, 0.8715], ["Ga", 0.55, 0.9143, 0.7922], ["Nd", 0.8454, 0.3237, 0.6717], ["O", 0.6748, 0.865, 0.6357], ["Ga", 0.7837, 0.5158, 0.7224], ["O", 0.9458, 0.9454, 0.8514], ["O", 0.5023, 0.7808, 0.6906], ["O", 0.5715, 0.5765, 0.8511], ["Nd", 0.6677, 0.7588, 0.7255], ["O", 0.1698, 0.028, 0.7997], ["O", 0.311, 0.3375, 0.8906], ["Ga", 0.3408, 0.7789, 0.7074], ["O", 0.1518, 0.8091, 0.6367], ["O", 0.4519, 0.1539, 0.7614], ["O", 0.9299, 0.4755, 0.87], ["O", 0.0468, 0.3704, 0.9178], ["Ga", 0.1666, 0.525, 0.9446], ["O", 0.8273, 0.9363, 0.7548], ["O", 0.3803, 0.9636, 0.7041], ["Ga", 0.169, 0.6509, 0.6484], ["O", 0.5069, 0.996, 0.9623], ["O", 0.9378, 0.5652, 0.6946], ["Nd", 0.1661, 0.2059, 0.9316]]}, "definitions": "The barrier for holes is the channel's valence edge less the insulator's, and that for electrons is the insulator's conduction edge less the channel's. By our own rule, the glass's valence edge passes over one filled level for every 20 anions, which in oxides usually puts it 0.2 to 0.7 eV under the highest, and with nitrogen can put it further. Its conduction edge passes over up to as many empty levels that are spread over fewer than ten atoms.", "run_times": ["r²SCAN and HSE06 on the channel's crystal in our DFT code (8 atoms): 8 s on 16 vCPUs (Intel Xeon).", "melt, quench and vibrations of the glass with PET-MAD, 6 runs (105 atoms): 993 to 2,172 s each on 4 vCPUs (AMD EPYC, Intel Xeon).", "r²SCAN relaxation of the glass in our DFT code, 6 runs (105 atoms): 308 to 794 s each on 16 vCPUs (AMD EPYC, Intel Xeon).", "levels of the glass in our DFT code, once with HSE06 and twice with dielectric-dependent PBE0, 6 runs (105 atoms): 303 to 572 s each on 16 vCPUs (AMD EPYC, Intel Xeon).", "melt and quench of the insulator on the channel with PET-MAD, 10 runs (280 atoms): 1,232 to 1,582 s each on 16 vCPUs (AMD EPYC).", "r²SCAN relaxation of the stack in our DFT code, 10 runs (376 atoms): 237 to 1,007 s each on 16 vCPUs (Intel Xeon)."]}